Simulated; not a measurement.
{"formula": "CaV2O5", "space_group": "Pmmn", "property": "lattice thermal conductivity", "of": {"temperature_K": 300}, "method": {"name": "the phonons' Boltzmann equation with three-phonon, four-phonon and isotope scattering but none by spins, and wave-like tunnelling between branches, on forces from r²SCAN+U", "program": "The DFT code, phono3py 4.13 and FourPhonon 1.3, with our own scripts for the force constants", "known_error": "In our test of r²SCAN near 300 K on 44 crystals that are bonded in three dimensions, it lay typically 13% above single crystals' measured values and 50% above polycrystals', and one in ten was off by a factor of 2. None of those was a metal or a magnet, or held hydrogen."}, "notes": ["The crystal is taken as perfectly ordered, and any mixing of its elements on one kind of site, as in a solid solution, would usually lower the conductivity, and greatly if their masses differ widely.", "The conductivity is a mean over directions, for the perfect lattice as it is at 0 K, whether or not that survives to this temperature.", "The force constants were fitted to the forces in 86 randomly displaced supercells, with Born charges found by perturbation theory with PBEsol+U, on the crystal as relaxed in that.", "The forces are those of its antiferromagnetic order at 0 K. Heat that the spins carry is left out, and so is their scattering of phonons. In our test at 300 K, MnF₂, MnO and MnTe, and NiO and Fe₂O₃ with a U, came out at 0.7 to 1.4 times their measured conductivities, but Cr₂O₃ at 3.4 times.", "The strongest bonds set the cubic forces' share, which says little of a loosely held atom.", "The carriers' medians are weighted by the heat that each mode carries, and that of the free path needn't be the product of the other two. These medians follow whichever modes still carry the heat, so more scattering can raise them.", "Branches are counted from the lowest at each wavevector.", "The phonons' mesh has 585 wavevectors, and a listed mode's share of the heat is that of all its equivalent wavevectors together. The modes nearest Γ also stand for the longer waves that the mesh misses, so their shares, and those of the lowest frequencies, depend on the mesh.", "Tunnelling between branches is in the conductivity, and is left out of the shares of the heat and of the medians. Tunnelling isn't calculated again for any figure in grains, with one isotope or without four-phonon scattering.", "The grains' walls are taken to scatter every phonon.", "The heat capacity and the diffusivity too are the vibrations' alone.", "Wavevectors q are in the reciprocal axes of the conventional cell.", "The remaining notes are on the crystal's structure and ground state.", "r²SCAN+U can choose the wrong magnetic order, or give one to a crystal that really has none.", "A U can give moments to a compound with one d electron that really has none, as it does the metal SrVO₃, and VO₂, whose ions really pair."], "values": {"conductivity_W_per_m_K": 6.4, "conductivity_by_axis_W_per_m_K": {"a": 8.2, "b": 6.6, "c": 4.4}, "isotopically_pure_conductivity_W_per_m_K": 6.4, "conductivity_in_100_nm_grains_W_per_m_K": 5.0, "lattice_thermal_diffusivity_mm2_per_s": 2.6, "isochoric_heat_capacity_MJ_per_m3_K": 2.44, "heat_carriers": {"median_free_path_nm": 13, "median_speed_km_per_s": 3.1, "median_lifetime_ps": 4.0, "percent_of_heat_capacity_that_carries_half_the_heat": 2.5}, "frequency_below_which_heat_is_carried_cm-1": {"50%": 97, "90%": 398}, "percent_of_heat_by_frequency_cm-1": {"0 to 100": 51, "100 to 200": 25, "200 to 300": 5, "300 to 400": 9, "400 to 500": 3, "500 to 600": 3, "over 600": 4}, "percent_of_heat_by_branch": {"1": 21, "2": 17, "3": 17, "4": 6, "5": 7, "6": 3, "7 to 48": 29}, "modes_that_carry_the_most_heat": [{"branch": 3, "at": "q = (0, 1/5, 0)", "equivalent_wavevectors": 2, "frequency_cm-1": 39, "speed_km_per_s": 5.9, "lifetime_ps": 43, "percent_of_heat": 2.6}, {"branch": 1, "at": "q = (1/13, 0, 1/9)", "equivalent_wavevectors": 4, "frequency_cm-1": 31, "speed_km_per_s": 3.0, "lifetime_ps": 60, "percent_of_heat": 2.1}, {"branch": 1, "at": "q = (0, 1/5, 1/9)", "equivalent_wavevectors": 4, "frequency_cm-1": 32, "speed_km_per_s": 3.2, "lifetime_ps": 50, "percent_of_heat": 2.0}, {"branch": 3, "at": "q = (0, 0, 1/9)", "equivalent_wavevectors": 2, "frequency_cm-1": 36, "speed_km_per_s": 4.8, "lifetime_ps": 32, "percent_of_heat": 1.8}, {"branch": 3, "at": "q = (1/13, 0, 0)", "equivalent_wavevectors": 2, "frequency_cm-1": 48, "speed_km_per_s": 6.5, "lifetime_ps": 17, "percent_of_heat": 1.7}, {"branch": 2, "at": "q = (0, 1/5, 0)", "equivalent_wavevectors": 2, "frequency_cm-1": 29, "speed_km_per_s": 4.8, "lifetime_ps": 38, "percent_of_heat": 1.5}, {"branch": 1, "at": "q = (1/13, 1/5, 0)", "equivalent_wavevectors": 4, "frequency_cm-1": 31, "speed_km_per_s": 3.6, "lifetime_ps": 31, "percent_of_heat": 1.5}, {"branch": 3, "at": "q = (0, 1/5, 1/9)", "equivalent_wavevectors": 4, "frequency_cm-1": 51, "speed_km_per_s": 5.1, "lifetime_ps": 14, "percent_of_heat": 1.4}], "heat_capacity_weighted_anharmonic_linewidth_percent_of_frequency": 1.6, "cubic_forces_at_classical_thermal_displacements_percent_of_harmonic": 15, "four_phonon_percent_of_heat_carrying_phonons_scattering": 7, "tunnelling_percent_of_conductivity": 5}, "structure": {"origin_choice": 2, "cell": {"a": 3.57, "b": 11.334, "c": 4.94}, "sites": [["Ca", "2a", 0.25, 0.25, 0.1527], ["V", "4e", 0.25, 0.5966, 0.3876], ["O", "2b", 0.25, 0.75, 0.546], ["O", "4e", 0.25, 0.0745, 0.4645], ["O", "4e", 0.25, 0.624, 0.0597]], "relaxed_in": "r²SCAN+U (U = 1 eV on V)", "starting_structure": "a calculated one from the Materials Project"}, "ground_state": {"method": "r²SCAN+U", "program": "dft", "energy_above_hull_meV_per_atom": 0, "magnetic_order": "antiferromagnetic"}, "notes_on_the_results": {"notes": ["The conductivity would be 9% higher without four-phonon scattering, and 1% lower in the relaxation-time approximation.", "Our own correction for the longest sound waves, which phono3py's mesh samples poorly, gives 9% of the conductivity.", "A separate calculation of its harmonic spectrum, by frozen waves, found no imaginary mode at its own wavevectors."]}, "run_times": {"this_property": ["Drawing of randomly displaced supercells: 1 s on 4 vCPUs (AMD EPYC).", "r²SCAN+U single point, 90 runs (spin-polarised): from 38 s (48 atoms, 12 k-points) to 4.9 min (80 atoms, 10 k-points) on 16 vCPUs, summing to 3.3 h.", "PBEsol+U single point, 4 runs (16 atoms, spin-polarised): from 3 s to 15 s (both of those: 24 k-points, light settings) on 4 vCPUs, summing to 35 s.", "PBEsol+U single point (16 atoms, 216 k-points, spin-polarised): 33 s on 16 vCPUs (AMD EPYC).", "PBEsol+U search for the lowest filling of the orbitals, 2 runs (16 atoms, 18 k-points, spin-polarised, light settings): 19 to 21 s each on 4 vCPUs (Intel Xeon).", "PBEsol+U relaxation (16 atoms, 48 k-points, spin-polarised, 7 steps): 35 s on 16 vCPUs (Intel Xeon).", "PBEsol+U single point with band energies, 3 runs (16 atoms, 216 k-points, spin-polarised): from 24 s (bands at 70 k-points) to 42 s (bands at 121 k-points) on 16 vCPUs (Intel Xeon), summing to 1.7 min.", "PBEsol+U DFPT permittivity and Born charges with their ground state (16 atoms, 80 k-points, 320-point k-mesh for the field's response in a reduced basis, spin-polarised): 4.9 min on 16 vCPUs (AMD EPYC).", "phono3py and FourPhonon, phonon Boltzmann transport with three-phonon scattering and randomly sampled four-phonon processes, after a fit of force constants to given forces (16 atoms, 585 three-phonon q-points): 4.1 min on 16 vCPUs (AMD EPYC).", "Together these used 56 vCPU-hours."]}}